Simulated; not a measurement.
{"formula": "CaFeSi", "space_group": "Cmme", "property": "Bader charges", "method": {"name": "r²SCAN+rVV10, with Bader's analysis of the density", "program": "our DFT code", "known_error": "In our tests on over 100 crystals, our DFT code's and VASP's mean charges of an element differed by 0.01 e in the median, and by about 0.3 e at most, in perchlorates, where our DFT code's match a calculation with all the electrons."}, "notes": ["A Bader charge is not an oxidation state: in a salt it's usually smaller, and in an alloy it also counts how the atoms share the space.", "Our own script averages the atoms' charges, and gives any maximum of the density on a bond between two like atoms of a non-metal or metalloid to those atoms.", "Electrons between the atoms, as in an electride, count as an atom's unless the density has a maximum there.", "The remaining notes are on the crystal's structure and ground state.", "r²SCAN puts the magnetic metals Cr, Fe and Co too low in energy beside many of their compounds, so one that has been made can seem unstable, most of all where that element is among its competing phases.", "r²SCAN+rVV10 can give a metal moments that are too large, or that the real one lacks, and can choose the wrong order."], "structure": {"cell": {"a": 5.752, "b": 5.909, "c": 6.707}, "sites": [["Ca", "4g", 0, 0.25, 0.3283], ["Fe", "4a", 0.25, 0, 0], ["Si", "4g", 0, 0.25, 0.8121]], "relaxed_in": "r²SCAN+rVV10", "starting_structure": "a calculated one from the Alexandria database"}, "values": {"mean_charges_e": {"Ca": 1.32, "Fe": -0.05, "Si": -1.28}, "mean_basin_volumes_Å3": {"Ca": 14.6, "Fe": 14.4, "Si": 28.0}}, "ground_state": {"method": "r²SCAN+rVV10", "program": "our DFT code", "energy_above_hull_meV_per_atom": 63, "magnetic_order": "antiferromagnetic"}, "notes_on_the_results": {"notes": ["The remaining notes are on the crystal's structure and ground state.", "The crystal's relaxation began in space group Cmcm with 6 atoms in the primitive cell, and didn't keep that symmetry."]}, "run_times": {"this_property": ["Our DFT code, r²SCAN+rVV10 single point with Bader charges (12 atoms, 360 k-points, spin-polarised): 42 s on 16 vCPUs (Intel Xeon)."]}}